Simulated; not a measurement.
{"formula": "ZnV2O6", "space_group": "C2/m", "property": "surface energy and band edges", "of": {"face": "(2 0 -1)", "termination": "O, with V at 1.66 Å beneath it as cut"}, "method": {"name": "r²SCAN on a slab, with HSE06 for the band edges that are marked so", "program": "dft", "known_error": "In our tests on ten faces, ionisation energies were on average 0.4 eV off in HSE06 and 0.8 in r²SCAN, and up to 1.1 and 1.7 too low (MgO), and seven faces' affinities 0.3 and 0.4 eV off on average, and up to 0.9 and 1.2; the surface energy is untested."}, "notes": ["The cut isn't flat, but goes round some atoms.", "The cut breaks 8.7 Zn–O (1.96 Å) bonds per nm², for the two new faces together.", "The slab is bare and stoichiometric. A learned potential (PET-OMat) chose its cut and starting positions, from which r²SCAN relaxed it, with its middle held. A reconstruction may have been missed.", "The remaining notes are on the crystal's structure and ground state.", "A measured crystal that otherwise matches it is reported with a distortion to a lower symmetry, which the calculated one lacks.", "In our tests on thirteen oxides of pentavalent V, the gap in r²SCAN was from 13% narrower than the measured one to 30% wider, and more often wider."], "values": {"surface_energy_J_per_m2": 0.75, "ionisation_energy_eV": 8.95, "electron_affinity_eV": 6.32, "ionisation_energy_hse06_eV": 9.71, "electron_affinity_hse06_eV": 5.89, "gap_at_face_eV": 2.62, "tensile_surface_stress_averaged_over_directions_N_per_m": -0.1, "outer_atoms_move_out_from_slab_middle_A": {"O": -0.02}}, "structure": {"cell": {"a": 9.265, "b": 3.478, "c": 6.632, "beta": 110.34}, "sites": [["Zn", "2a", 0, 0, 0], ["V", "4i", 0.1959, 0, 0.6607], ["O", "4i", 0.0379, 0, 0.7276], ["O", "4i", 0.3059, 0, 0.4325], ["O", "4i", 0.3458, 0, 0.8888]], "relaxed_in": "r²SCAN", "starting_structure": "a calculated one from the Materials Project", "slab": {"atoms": 90, "thickness_A": 21.7, "surface_cell": {"a": 3.48, "b": 13.28, "gamma": 90.0}}}, "ground_state": {"method": "r²SCAN", "program": "dft", "energy_above_hull_meV_per_atom": 4, "magnetic_order": "none"}, "notes_on_the_results": {"notes": ["Relaxing doubles the face's cell."]}, "run_times": {"this_property": ["The learned potential PET-OMat, first guess at the structure, which DFT may not use (9 atoms): 12 s on 4 vCPUs (AMD EPYC).", "The learned potential PET-OMat, screening and relaxations of candidate slabs, 3 runs (at most 128 atoms): from 96 s (1 face) to 10 min (13 faces) on 16 vCPUs, summing to 15 min.", "r²SCAN relaxation in a fixed cell, 6 runs (cell with vacuum): from 70 s (54 atoms, 10 k-points, 5 steps) to 8.0 min (90 atoms, 9 k-points, 6 steps) on 16 vCPUs, summing to 26 min.", "r²SCAN single point, 7 runs (cell with vacuum): from 17 s (36 atoms, 18 k-points) to 88 s (90 atoms, 12 k-points) on 16 vCPUs, summing to 5.6 min.", "r²SCAN single point, 5 runs: from 6 s (9 atoms, 144 k-points) to 54 s (54 atoms, 4 k-points, cell with vacuum) on 4 vCPUs (AMD EPYC), summing to 2.1 min.", "r²SCAN single point with band energies, 3 runs (cell with vacuum): from 2.1 min (90 atoms, 12 k-points, bands at 20 k-points) to 5.0 min (90 atoms, 12 k-points, bands at 23 k-points) on 16 vCPUs, summing to 9.7 min.", "r²SCAN single point with band energies, 2 runs (9 atoms, bands at 1 k-point): 6 s (72 k-points) and 7 s (108 k-points) on 4 vCPUs (Intel Xeon).", "HSE06 single point with band energies (9 atoms, 108 k-points, bands at 5 k-points): 67 s on 16 vCPUs (Intel Xeon).", "HSE06 single point, 3 runs (cell with vacuum): from 8.7 min (36 atoms, 8 k-points) to 16 min (54 atoms, 4 k-points) on 16 vCPUs (Intel Xeon), summing to 38 min.", "Together these used 25 vCPU-hours.", "These runs were for 3 cuts of its faces together."]}}